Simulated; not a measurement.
{"material": "Os(0001) on Si₃N₄(0001) (α-silicon nitride structure)", "family": "metal films on covalent crystals", "design": {"metal": "Os(0001)", "substrate": "alpha-Si3N4(0001)"}, "interface": "Os(0001) on Si₃N₄(0001) (α-silicon nitride structure)", "metal_structure": "hcp", "model": "A clean film on a clean face, at 0 K. It is strained to a common cell with at least six of its atoms to a layer, and never to a smaller one or a multiple of that, even where the two lattices match, so it usually meets the face at many different sites. The work of adhesion is the work to part them, or twice the metal's surface energy if that is less. The contact angle follows from it by the Young–Dupré equation.", "method": "r²SCAN+rVV10 with PAW at 450 eV, in the DFT code. The learned potential PET-MAD searched for the face's reconstruction and the film's placing, and DFT relaxed the lowest that it found, with the ceramic's lower half held and the film's outer layers rigid. There is no dipole correction. Each material's crystal and surface energy, and an insulator's band edges, were calculated once beforehand, and aren't among this design's timed runs.", "check_against_measurements": {"summary": "This method failed its check. The work of adhesion was compared with published wetting, mostly read at second hand. Nearly all is of liquid drops, whose works were divided by 0.78, the median ratio of the liquids' measured tensions to the calculated surface energies. On 27 pairs, changes were 0.65 J/m² off, where 0.45 was allowed and predicting none gives 0.61, and the values were 0.7 J/m² too high on average, perhaps because the measured faces were oxidised. Changes of metal on one crystal were 0.44 off, against 0.70, and changes of crystal 0.92, against 0.36. The angle was not scored, and the height and the barrier are unchecked. Only six of the listed crystals were compared, and no film of Sb, Bi or a compound.", "properties": {}}, "known_limit": "The work to part is the strained film's, while the metal's surface energy is the unstrained one. The contact angle, the cap on the work of adhesion and any interface energy therefore mix the two, and may be biased where the strain changes the film's area by over 5%, as it does in this cell. The size of that bias wasn't calculated.", "caution": "Some of these results are doubtful; see the notes after them.", "work_of_adhesion_J_per_m2": 2.0, "work_to_part_J_per_m2": 2.0, "work_to_part_before_sides_relax_J_per_m2": 3.71, "work_to_part_by_PET_MAD_J_per_m2": 1.22, "given_back_as_sides_relax_J_per_m2": {"film": 0.28, "ceramic": 1.44}, "contact_angle_degrees": 117, "metal_surface_energy_J_per_m2": 3.64, "ceramic_surface_energy_mean_of_both_faces_J_per_m2": 2.71, "first_layer_above_highest_ceramic_atom_angstrom": 1.76, "first_layer_to_nearest_ceramic_atom": {"Os–N": {"least_angstrom": 2.21, "mean_angstrom": 2.31, "film_atoms": 9, "film_atoms_near_the_least": 9, "near_means_within_angstrom": 0.35}, "Os–Si": {"least_angstrom": 2.39, "mean_angstrom": 2.8, "film_atoms": 9, "film_atoms_near_the_least": 6, "near_means_within_angstrom": 0.35}}, "in_the_top_angstrom_of_a_cell_of_the_bare_face": "4 N and 3 Si", "area_angstrom2": 51.9, "film_principal_strains": [-0.0548, -0.0548], "angle_as_laid_between_film_shortest_in_plane_bond_and_face_shortest_repeat_degrees": 0.0, "k_mesh": [4, 4, 1], "electron_barrier_with_HSE06_edges_eV": 3.54, "ceramic_HSE06_gap_on_its_mesh_eV": 6.14, "barrier_range_over_the_middle_atoms_eV": 0.39, "barrier_definition": "The bulk's HSE06 conduction edge, lined up on the electrostatic potential at the slab's middle atoms, less the slab's r²SCAN+rVV10 Fermi level. The range is the span of those atoms' line-ups. That span is between single sites of a thin, relaxed slab, and isn't the mean's error. In 173 test designs the innermost atoms alone moved the mean by at most about 0.25 eV.", "bulk_HSE06_and_r2SCAN_edges_seconds_on_16_CPUs": 224, "crystals": ["Si₃N₄ is indexed in P31c, with a = 7.742 Å, c = 5.614 Å, as DFT relaxed it. It started from the Materials Project's entry mp-2245, which PET-MAD relaxed first."], "structure_relaxed_by_PET_MAD": {"cell_angstrom": [[-3.871, 6.705, 0.0], [-7.742, 0.0, 0.0], [0.0, 0.0, 29.765]], "elements": ["N", "N", "N", "Si", "Si", "Si", "N", "N", "Si", "Si", "Si", "N", "N", "N", "N", "N", "N", "Si", "Si", "Si", "N", "N", "Si", "Si", "Si", "N", "N", "N", "N", "N", "N", "Si", "Si", "Si", "N", "N", "Si", "Si", "Si", "N", "N", "N", "N", "N", "N", "Si", "Si", "Si", "N", "N", "Si", "Si", "Si", "N", "N", "N", "Os", "Os", "Os", "Os", "Os", "Os", "Os", "Os", "Os", "Os", "Os", "Os", "Os", "Os", "Os", "Os", "Os", "Os", "Os", "Os", "Os", "Os", "Os", "Os", "Os", "Os", "Os", "Os", "Os", "Os", "Os", "Os", "Os", "Os", "Os", "Os"], "positions_angstrom": [[-5.569, 2.568, 6.002], [-2.764, 0.285, 5.84], [-2.72, 3.748, 5.825], [-1.308, 0.948, 6.092], [-4.232, 3.606, 6.315], [-6.131, 0.968, 6.135], [-7.563, 0.58, 5.5], [-7.802, 4.51, 6.773], [-9.345, 3.77, 7.065], [-7.491, 6.225, 7.026], [-6.5, 3.534, 7.199], [-5.12, 4.563, 7.389], [-8.894, 2.123, 7.353], [-5.298, 0.027, 7.271], [-6.613, 2.628, 8.675], [-9.908, 4.387, 8.635], [-6.737, 6.373, 8.647], [-8.056, 1.694, 8.775], [-9.969, 6.11, 8.722], [-5.188, 5.599, 8.76], [-11.6, 6.704, 8.706], [-3.873, 2.236, 9.574], [-3.649, 0.549, 9.915], [-2.522, 3.27, 9.915], [-5.442, 2.886, 9.915], [-1.242, 2.114, 10.137], [-5.29, 0.019, 10.137], [-5.081, 4.572, 10.137], [-6.051, 2.308, 11.436], [-2.848, 0.315, 11.441], [-2.717, 4.084, 11.441], [-1.322, 1.126, 11.575], [-4.186, 4.998, 11.571], [-6.113, 0.58, 11.567], [-0.004, -0.0, 11.599], [-7.742, 4.471, 12.378], [-9.312, 3.828, 12.707], [-7.518, 6.153, 12.702], [-6.402, 3.431, 12.7], [-5.104, 4.573, 12.964], [-8.974, 2.131, 12.967], [-9.157, 6.705, 12.962], [-6.637, 2.559, 14.193], [-9.934, 4.466, 14.208], [-6.652, 6.382, 14.2], [-8.101, 1.7, 14.415], [-9.959, 6.165, 14.417], [-5.176, 5.54, 14.415], [-3.876, 6.7, 14.544], [-3.865, 2.245, 14.542], [-3.555, 0.716, 15.332], [-2.701, 3.278, 15.348], [-5.354, 2.725, 15.328], [-1.288, 2.306, 15.8], [-5.094, -0.009, 15.787], [-5.248, 4.42, 15.786], [-14.178, 8.156, 17.35], [-11.645, 8.237, 17.758], [-16.877, 8.208, 17.341], [-12.929, 5.992, 17.779], [-10.354, 5.988, 17.778], [-15.54, 5.989, 17.71], [-15.475, 10.529, 17.338], [-12.921, 10.443, 17.722], [-18.068, 10.486, 17.703], [-15.51, 7.502, 19.824], [-12.939, 7.486, 19.877], [-10.34, 7.494, 19.876], [-14.224, 5.252, 19.865], [-11.635, 5.236, 19.882], [-9.06, 5.241, 19.866], [-16.782, 9.71, 19.822], [-14.234, 9.707, 19.841], [-11.628, 9.718, 19.862], [-14.22, 8.227, 22.11], [-11.639, 8.227, 22.11], [-16.8, 8.227, 22.11], [-12.929, 5.992, 22.11], [-10.349, 5.992, 22.11], [-15.51, 5.992, 22.11], [-15.51, 10.462, 22.11], [-12.929, 10.462, 22.11], [-18.091, 10.462, 22.11], [-15.51, 7.482, 24.265], [-12.929, 7.482, 24.265], [-10.349, 7.482, 24.265], [-14.22, 5.247, 24.265], [-11.639, 5.247, 24.265], [-9.058, 5.247, 24.265], [-16.8, 9.717, 24.265], [-14.22, 9.717, 24.265], [-11.639, 9.717, 24.265]]}, "structure_relaxed_by_DFT": {"cell_angstrom": [[-3.871, 6.705, 0.0], [-7.742, 0.0, 0.0], [0.0, 0.0, 29.765]], "elements": ["N", "N", "N", "Si", "Si", "Si", "N", "N", "Si", "Si", "Si", "N", "N", "N", "N", "N", "N", "Si", "Si", "Si", "N", "N", "Si", "Si", "Si", "N", "N", "N", "N", "N", "N", "Si", "Si", "Si", "N", "N", "Si", "Si", "Si", "N", "N", "N", "N", "N", "N", "Si", "Si", "Si", "N", "N", "Si", "Si", "Si", "N", "N", "N", "Os", "Os", "Os", "Os", "Os", "Os", "Os", "Os", "Os", "Os", "Os", "Os", "Os", "Os", "Os", "Os", "Os", "Os", "Os", "Os", "Os", "Os", "Os", "Os", "Os", "Os", "Os", "Os", "Os", "Os", "Os", "Os", "Os", "Os", "Os", "Os"], "positions_angstrom": [[-5.569, 2.568, 6.002], [-2.764, 0.285, 5.84], [-2.72, 3.748, 5.825], [-1.308, 0.948, 6.092], [-4.232, 3.606, 6.315], [-6.131, 0.968, 6.135], [-7.563, 0.58, 5.5], [-7.802, 4.51, 6.773], [-9.345, 3.77, 7.065], [-7.491, 6.225, 7.026], [-6.5, 3.534, 7.199], [-5.12, 4.563, 7.389], [-8.894, 2.123, 7.353], [-5.298, 0.027, 7.271], [-6.613, 2.628, 8.675], [-9.908, 4.387, 8.635], [-6.737, 6.373, 8.647], [-8.056, 1.694, 8.775], [-9.969, 6.11, 8.722], [-5.188, 5.599, 8.76], [-11.6, 6.704, 8.706], [-3.873, 2.236, 9.574], [-3.649, 0.549, 9.915], [-2.522, 3.27, 9.915], [-5.442, 2.886, 9.915], [-1.242, 2.114, 10.137], [-5.29, 0.019, 10.137], [-5.081, 4.572, 10.137], [-6.053, 2.31, 11.437], [-2.847, 0.316, 11.44], [-2.717, 4.087, 11.437], [-1.322, 1.128, 11.571], [-4.187, 5.0, 11.566], [-6.112, 0.581, 11.563], [-0.004, 0.002, 11.585], [-7.742, 4.474, 12.38], [-9.312, 3.829, 12.704], [-7.519, 6.156, 12.703], [-6.399, 3.436, 12.702], [-5.104, 4.582, 12.959], [-8.968, 2.135, 12.961], [-9.159, 6.703, 12.956], [-6.627, 2.583, 14.204], [-9.938, 4.454, 14.204], [-6.664, 6.388, 14.202], [-8.086, 1.709, 14.402], [-9.967, 6.155, 14.399], [-5.178, 5.561, 14.398], [-3.873, 6.71, 14.499], [-3.872, 2.241, 14.549], [-3.585, 0.699, 15.35], [-2.681, 3.262, 15.352], [-5.352, 2.765, 15.351], [-1.263, 2.277, 15.798], [-5.146, -0.033, 15.792], [-5.211, 4.484, 15.793], [-14.182, 8.148, 17.384], [-11.64, 8.205, 17.648], [-16.84, 8.214, 17.382], [-12.904, 5.95, 17.654], [-10.321, 5.984, 17.654], [-15.515, 5.952, 17.628], [-15.453, 10.487, 17.374], [-12.887, 10.429, 17.628], [-18.074, 10.462, 17.636], [-15.488, 7.473, 19.766], [-12.919, 7.463, 19.751], [-10.324, 7.463, 19.755], [-14.202, 5.23, 19.771], [-11.622, 5.218, 19.756], [-9.046, 5.223, 19.775], [-16.777, 9.684, 19.776], [-14.215, 9.695, 19.768], [-11.618, 9.692, 19.769], [-14.203, 8.206, 21.986], [-11.622, 8.206, 21.986], [-16.784, 8.206, 21.986], [-12.913, 5.971, 21.986], [-10.332, 5.971, 21.986], [-15.493, 5.971, 21.986], [-15.493, 10.441, 21.986], [-12.913, 10.441, 21.986], [-18.074, 10.441, 21.986], [-15.493, 7.461, 24.142], [-12.913, 7.461, 24.142], [-10.332, 7.461, 24.142], [-14.203, 5.226, 24.142], [-11.622, 5.226, 24.142], [-9.042, 5.226, 24.142], [-16.784, 9.696, 24.142], [-14.203, 9.696, 24.142], [-11.622, 9.696, 24.142]]}, "notes_on_the_results": {"warnings": ["The ceramic's top, from which the height is taken, is at its highest N, and 0.22 Å above the bare face's. Of the atoms in its outer 1 Å, 3 of 4 N have risen by 0.22 Å, 3 of 3 Si have risen by 0.35 Å and 1 of 4 N has sunk by 0.11 Å.", "Relaxed from where they part, the two sides would give 2.45 J/m². The work to part is less, since a side lies lower when it's relaxed as it was first made."]}, "run_times": ["search of a film's placings with PET-MAD (92 atoms): 89 s on 16 vCPUs (Intel Xeon).", "r²SCAN+rVV10 relaxation of a slab, 5 runs (36 to 92 atoms): 62 to 804 s each on 16 vCPUs (AMD EPYC, Intel Xeon).", "r²SCAN+rVV10 levels of a slab (92 atoms): 85 s on 16 vCPUs (Intel Xeon)."]}